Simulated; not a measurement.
{"formula": "Ba6Ag5Ge", "space_group": "Immm", "property": "relaxed structure and formation energy", "method": {"name": "r²SCAN", "program": "dft", "known_error": "On alloys and other crystals with few anions or none in our tests, it missed measured formation enthalpies by 0.05 eV per atom and volumes by 1.5% on average. Its competing phases and elements may have used any of our builds. Put on one zero, their energies agreed within 0.13 meV per atom in nine of ten, but about one magnetic run in fifty ended in another state."}, "notes": ["A learned potential took the relaxation's first steps, and DFT finished it. No distortion of lower symmetry was looked for, except any that an order of spins or orbitals brings, so the crystal may be unstable against one.", "The hull is built from a list of measured and predicted phases of these elements, in the same method. Most of those were relaxed by a learned potential and then loosely by DFT, which in a few left the potential's cell as it was.", "In our tests the cohesive energies of 22 transition metals missed by 0.4 eV per atom on average, and a compound carries its elements' errors in proportion.", "The states at the Fermi level are averaged over about 0.1 eV.", "A label such as Ba1 counts that element's sites, in the structure's order.", "The formation energy is relative to bcc Ba, fcc Ag and diamond Ge.", "Our list of phases has no other structure of this formula, so none was compared."], "structure": {"cell": {"a": 5.736, "b": 8.209, "c": 17.246}, "sites": [["Ba", "4g", 0, 0.2604, 0], ["Ba", "8l", 0, 0.2447, 0.3384], ["Ag", "2b", 0, 0.5, 0.5], ["Ag", "4i", 0, 0, 0.1669], ["Ag", "4j", 0.5, 0, 0.3264], ["Ge", "2c", 0.5, 0.5, 0]], "relaxed_in": "r²SCAN", "before_relaxation": {"source": "a calculated one from the Alexandria database", "space_group": "Immm", "cell": {"a": 5.789, "b": 8.273, "c": 17.421}, "sites": [["Ba", "4g", 0, 0.26, 0], ["Ba", "8l", 0, 0.2447, 0.3382], ["Ag", "2b", 0, 0.5, 0.5], ["Ag", "4i", 0, 0, 0.1679], ["Ag", "4j", 0.5, 0, 0.3274], ["Ge", "2c", 0.5, 0.5, 0]]}}, "values": {"formation_energy_eV_per_atom": -0.307, "energy_above_hull_meV_per_atom": 59, "cohesive_energy_eV_per_atom": 2.84, "band_gap_eV": 0.0, "states_at_fermi_level_per_eV_per_atom": 0.78, "unenhanced_sommerfeld_coefficient_mJ_per_K2_per_mol_of_atoms": 1.84, "density_g_per_cm3": 5.87, "volume_Å3_per_atom": 33.83, "magnetic_order": "none", "dimensions_of_bonding": 3, "is_polar": false, "nearest_neighbours_Å": {"Ba–Ge": 3.43, "Ba–Ag": 3.49}, "neighbours": {"Ba1": "2 Ge at 3.48 Å, 6 Ag (4 at 3.58 and 2 at 3.59 Å) and 5 Ba (1 at 3.93 and 4 at 4.00 Å)", "Ba2": "1 Ge at 3.43 Å, 7 Ag at 3.49 to 3.58 Å and 3 Ba (2 at 4.00 and 1 at 4.02 Å)", "Ag1": "8 Ba (4 at 3.49 and 4 at 3.58 Å)", "Ag2": "8 Ba (4 at 3.55, 2 at 3.58 and 2 at 3.59 Å)", "Ag3": "8 Ba (4 at 3.51, 2 at 3.53 and 2 at 3.58 Å)", "Ge": "8 Ba (4 at 3.43 and 4 at 3.48 Å) [cube]"}, "shortest_distances_of_other_pairs_Å": {"Ag–Ag": 3.97}, "lowest_mixture_of_other_formulas": [{"formula": "BaAg", "space_group": "Pnma", "share_of_atoms": 0.5, "formation_energy_eV_per_atom": -0.267, "structure_is_from": "the Materials Project"}, {"formula": "BaAg2", "space_group": "P6/mmm", "share_of_atoms": 0.25, "formation_energy_eV_per_atom": -0.291, "structure_is_from": "the Materials Project"}, {"formula": "Ba2Ge", "space_group": "Pnma", "share_of_atoms": 0.25, "formation_energy_eV_per_atom": -0.64, "structure_is_from": "the Materials Project"}], "energy_above_that_mixture_meV_per_atom": 59}, "notes_on_the_results": {"notes": ["The BaAg₂ in the mixture lies 7 meV per atom below a measured form, which is in space group Imma (COD 2009180).", "No lower state came from starting with parallel or opposed spins. The first, coarse run had moments, which died in the relaxation."]}, "run_times": {"relaxation_and_ground_state": ["The learned potential PET-MAD, first guess at the structure, which DFT may not use (12 atoms): 11 s on 4 vCPUs (AMD EPYC).", "r²SCAN single point, 10 runs (12 atoms): from 19 s (24 k-points, spin-polarised) to 54 s (72 k-points, spin-polarised, light settings) on 4 vCPUs (Intel Xeon), summing to 6.0 min.", "r²SCAN single point (12 atoms, 240 k-points): 12 s on 16 vCPUs (AMD EPYC).", "r²SCAN relaxation (12 atoms, 120 k-points, spin-polarised, 4 steps): 21 s on 16 vCPUs (AMD EPYC).", "r²SCAN single point with band energies (12 atoms, 135 k-points, bands at 116 k-points): 13 s on 16 vCPUs (AMD EPYC).", "Together these used 37 vCPU-minutes."]}}